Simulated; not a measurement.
{"formula": "C18H36F6N4NiO6S4", "space_group": "P-1", "property": "orbital make-up of the electronic states", "method": {"name": "r²SCAN+rVV10, with Löwdin's projections of the states", "program": "our DFT code", "known_error": "In our tests on 61 crystals, our DFT code and VASP agreed within 0.05 eV on a centre and 1 point on a share nine times in ten, but another choice of orbitals often changes a share by 10 to 60% of itself, and typically moves a centre by 0.1 eV, or by 0.3 for an early metal's d and 0.7 for a metal's p."}, "notes": ["Our DFT code projects the states on free atoms' orbitals, made orthogonal by Löwdin's method, and our own script averages over energy, so counts and shares are approximate.", "A shell's centre is the mean energy of the middle 80% of its filled states, over all its element's atoms, and its marks are the means around their 10% and 90% points. Its count includes its share of the bonds, so a formally empty shell has one too.", "Energies are from the valence-band top, and states are counted down to −12 eV. A shell may have gaps between its marks, so its centre is a mean and needn't be a level. Weight in a distant band can pull a mark far out, and the centre too.", "The shares of the highest filled and the lowest empty state are means over any states that are degenerate with them. Those within 0.3 eV can differ, since a flatter band nearby can outweigh that state.", "The rest of the states lies in shells that aren't named, such as most elements' outer s, or in no orbital, as between the atoms. Most metals' empty p shells aren't projected on, so their neighbours' counts and shares take in part of that weight.", "The remaining notes are on the crystal's structure and ground state.", "In a crystal of molecules, the gap in r²SCAN+rVV10 was typically 35 to 45% narrower than by G₀W₀ in our tests."], "caution": "Some of these results are doubtful; see the notes after them.", "structure": {"cell": {"a": 8.892, "b": 9.138, "c": 9.733, "alpha": 73.21, "beta": 70.3, "gamma": 64.18}, "sites": [["N", "2i", 0.0274, 0.8593, 0.1918], ["N", "2i", 0.2103, 0.8358, 0.9109], ["H", "2i", 0.0108, 0.8482, 0.4154], ["H", "2i", 0.0491, 0.537, 0.3517], ["H", "2i", 0.0528, 0.2897, 0.8737], ["H", "2i", 0.0849, 0.9989, 0.2884], ["H", "2i", 0.118, 0.3173, 0.5387], ["H", "2i", 0.1194, 0.7306, 0.8066], ["H", "2i", 0.201, 0.8791, 0.5536], ["H", "2i", 0.2041, 0.6057, 0.0294], ["H", "2i", 0.2186, 0.1435, 0.7687], ["H", "2i", 0.2348, 0.6459, 0.2603], ["H", "2i", 0.2893, 0.9765, 0.6171], ["H", "2i", 0.2846, 0.8211, 0.1609], ["H", "2i", 0.3023, 0.8869, 0.8788], ["H", "2i", 0.3432, 0.6862, 0.7472], ["H", "2i", 0.4048, 0.6225, 0.9902], ["H", "2i", 0.4494, 0.2083, 0.6626], ["H", "2i", 0.4443, 0.2782, 0.4717], ["H", "2i", 0.4776, 0.6315, 0.4421], ["Ni", "1a", 0, 0, 0], ["C", "2i", 0.0102, 0.0572, 0.6826], ["C", "2i", 0.0799, 0.3673, 0.6398], ["C", "2i", 0.0874, 0.2338, 0.7771], ["C", "2i", 0.1888, 0.926, 0.6498], ["C", "2i", 0.2128, 0.7473, 0.1674], ["C", "2i", 0.217, 0.784, 0.7772], ["C", "2i", 0.2658, 0.6881, 0.0238], ["C", "2i", 0.2785, 0.2418, 0.0584], ["C", "2i", 0.428, 0.3149, 0.5746], ["O", "2i", 0.1923, 0.1701, 0.3439], ["O", "2i", 0.35, 0.3563, 0.2336], ["O", "2i", 0.5014, 0.9369, 0.7831], ["S", "2i", 0.2175, 0.4744, 0.6217], ["S", "2i", 0.3355, 0.204, 0.2341], ["F", "2i", 0.1277, 0.3692, 0.0555], ["F", "2i", 0.2624, 0.1086, 0.0424], ["F", "2i", 0.3983, 0.2761, 0.9419]], "relaxed_in": "r²SCAN+rVV10", "starting_structure": "a measured one from the Crystallography Open Database"}, "values": {"filled_shells": {"N 2p": {"electrons_per_atom": 3.4, "centre_eV": -5.96, "lower_mark_eV": -9.7, "upper_mark_eV": -2.7}, "H 1s": {"electrons_per_atom": 0.6, "centre_eV": -5.77, "lower_mark_eV": -10.0, "upper_mark_eV": -3.3}, "Ni 3d": {"electrons_per_atom": 8.6, "centre_eV": -0.83, "lower_mark_eV": -3.4, "upper_mark_eV": 0.0}, "C 2p": {"electrons_per_atom": 2.8, "centre_eV": -5.86, "lower_mark_eV": -9.7, "upper_mark_eV": -3.3}, "O 2p": {"electrons_per_atom": 4.8, "centre_eV": -4.14, "lower_mark_eV": -7.7, "upper_mark_eV": -2.0}, "S 3p": {"electrons_per_atom": 2.7, "centre_eV": -3.57, "lower_mark_eV": -8.1, "upper_mark_eV": -0.3}, "F 2p": {"electrons_per_atom": 5.1, "centre_eV": -7.32, "lower_mark_eV": -10.8, "upper_mark_eV": -5.4}}, "shares_within_0.3_eV_of_the_valence_band_top_percent": {"Ni 3d": 53, "S 3p": 32, "H 1s": 3, "C 2p": 3, "N 2p": 2, "the rest": 7}, "shares_within_0.3_eV_of_the_conduction_band_bottom_percent": {"Ni 3d": 55, "N 2p": 29, "H 1s": 5, "C 2p": 2, "S 3p": 1, "the rest": 8}, "shares_of_the_highest_filled_state_percent": {"Ni 3d": 79, "S 3p": 5, "N 2p": 3, "C 2p": 2, "H 1s": 1, "the rest": 10}, "shares_of_the_lowest_empty_state_percent": {"Ni 3d": 56, "N 2p": 28, "H 1s": 5, "C 2p": 2, "S 3p": 1, "the rest": 8}}, "ground_state": {"method": "r²SCAN+rVV10", "program": "our DFT code", "energy_above_hull_meV_per_atom": 233, "magnetic_order": "none"}, "notes_on_the_results": {"notes": ["What a shell has below the lowest energy that is counted, as in the 2s bands of N, O and F, is left out, so its count can be short. That limit may run through a band here, so the marks and centres of F 2p may depend on it.", "The remaining notes are on the crystal's structure and ground state.", "Its volume ends 5% smaller than in the measured structure from which it began. The calculation leaves out thermal and zero-point expansion."]}, "run_times": {"this_property": ["Our DFT code, r²SCAN+rVV10 single point with density of states (75 atoms, 36 k-points, 294-point k-mesh for the density of states): 2.0 min on 16 vCPUs (AMD EPYC)."]}}